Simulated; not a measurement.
{"formula": "Ag2InGaTe2Se2", "space_group": "C2", "property": "Seebeck coefficient against doping and temperature", "of": {"carriers": "holes"}, "method": {"name": "Boltzmann equation at a constant relaxation time, on r²SCAN's bands with spin–orbit coupling and without rVV10", "program": "The DFT code and BoltzTraP2 26.3.1", "known_error": "In our tests on 18 doped crystals with gaps under 1 eV in r²SCAN, it missed 76 measured coefficients by 24 μV/K in the median, and nine in ten by under 100."}, "notes": ["BoltzTraP2 interpolated the bands from 192 k-points that symmetry leaves distinct, and misses further points near the edges by about 2 meV.", "The undoped values hang on the gap, and the coefficient above all on the assumption that electrons and holes have the same relaxation time. At 300 and 600 K they hold only for a perfect crystal, since a real one's defects can outnumber so few carriers. At 300 K the coefficient can be tens of μV/K off, since the sums count no state over 18 kT from the Fermi level.", "Each mass is that of one parabolic band with as many holes and the same conductivity or Seebeck coefficient. Those are of the holes alone, and count the undoped crystal's own among them.", "The values without an axis are for grains of all orientations side by side. In so low a symmetry the axes are the conductivity's principal ones, which are found anew at each doping and temperature.", "While one sign of carrier conducts, the coefficient depends on how the relaxation time changes with energy, and not on its length. The second set of values has scattering in proportion to the density of states, which in doped crystals missed measurements by more, nearly always falling short, and sometimes had the wrong sign.", "The highest power factor is sought among the dopings of 10¹⁷ to 10²¹ per cm³ that give the coefficient the carriers' own sign, and leave the Fermi level within 0.5 eV of the gap.", "Doping only moves the Fermi level in the static crystal's bands, which is crude at 10²¹ per cm³. Phonon drag and polarons are left out, and whether the crystal can be so doped or so heated isn't calculated.", "The remaining notes are on the crystal's structure and ground state.", "r²SCAN+rVV10 puts Cu's and Ag's filled d levels too high, so such a compound's gap is typically 0.6 to 1.1 eV too narrow, and can close.", "With spin–orbit coupling a gap in r²SCAN+rVV10 is usually too narrow, so it needn't be nearer the real one than the gap without."], "caution": "Some of these results are doubtful; see the notes after them.", "structure": {"cell": {"a": 8.83, "b": 11.851, "c": 6.151, "beta": 134.28}, "sites": [["Ag", "2a", 0, 0, 0], ["Ag", "2b", 0, 0.7795, 0.5], ["In", "2a", 0, 0.5123, 0], ["Ga", "2b", 0, 0.2735, 0.5], ["Te", "4c", 0.2356, 0.1477, 0.4864], ["Se", "4c", 0.225, 0.3864, 0.9617]], "relaxed_in": "r²SCAN+rVV10", "starting_structure": "a calculated one from the Materials Project"}, "values": {"net_doping_per_cm3": [1e+18, 1e+19, 1e+20, 1e+21], "seebeck_coefficient_microvolt_per_K": {"300 K": [456, 274, 130, 43], "600 K": [564, 395, 214, 85], "900 K": [-70, 428, 275, 119]}, "seebeck_coefficient_with_scattering_by_density_of_states_microvolt_per_K": {"300 K": [315, 144, 67, -3], "600 K": [32, 270, 123, 7], "900 K": [-334, -146, 161, 31]}, "seebeck_coefficient_by_axis_microvolt_per_K": {"best conducting": {"300 K": [451, 271, 129, 39], "600 K": [561, 392, 210, 80], "900 K": [-68, 424, 270, 117]}, "second": {"300 K": [446, 266, 129, 43], "600 K": [560, 392, 213, 84], "900 K": [-79, 424, 273, 117]}, "third": {"300 K": [476, 289, 133, 48], "600 K": [572, 404, 220, 91], "900 K": [-63, 436, 282, 124]}}, "conductivity_over_relaxation_time_1e18_per_ohm_m_s": {"300 K": [0.044, 0.42, 3.7, 27], "600 K": [0.037, 0.36, 3.4, 25], "900 K": [0.12, 0.31, 2.8, 21]}, "conductivity_over_relaxation_time_by_axis_1e18_per_ohm_m_s": {"best conducting": {"300 K": [0.049, 0.46, 4.1, 28], "600 K": [0.04, 0.39, 3.6, 25], "900 K": [0.13, 0.33, 3.0, 22]}, "second": {"300 K": [0.048, 0.44, 3.8, 28], "600 K": [0.038, 0.37, 3.4, 25], "900 K": [0.13, 0.31, 2.9, 21]}, "third": {"300 K": [0.035, 0.35, 3.3, 26], "600 K": [0.033, 0.32, 3.1, 24], "900 K": [0.11, 0.29, 2.7, 21]}}, "undoped_seebeck_coefficient_microvolt_per_K": {"300 K": -708, "600 K": -359, "900 K": -244}, "undoped_seebeck_coefficient_with_scattering_by_density_of_states_microvolt_per_K": {"300 K": -907, "600 K": -447, "900 K": -287}, "undoped_seebeck_coefficient_by_axis_microvolt_per_K": {"best conducting": {"300 K": -702, "600 K": -362, "900 K": -247}, "second": {"300 K": -694, "600 K": -355, "900 K": -242}, "third": {"300 K": -734, "600 K": -359, "900 K": -241}}, "undoped_conductivity_over_relaxation_time_1e18_per_ohm_m_s": {"300 K": 2.6e-05, "600 K": 0.016, "900 K": 0.18}, "undoped_conductivity_over_relaxation_time_by_axis_1e18_per_ohm_m_s": {"best conducting": {"300 K": 2.7e-05, "600 K": 0.017, "900 K": 0.18}, "second": {"300 K": 2.7e-05, "600 K": 0.017, "900 K": 0.18}, "third": {"300 K": 2.3e-05, "600 K": 0.014, "900 K": 0.16}}, "undoped_carriers_of_each_sign_per_cm3": {"300 K": 70000000000000.0, "600 K": 5.2e+16, "900 K": 6.8e+17}, "fermi_level_below_the_valence_band_top_eV": {"300 K": [-0.06, 0.0, 0.09, 0.29], "600 K": [-0.2, -0.08, 0.06, 0.27], "900 K": [-0.35, -0.2, -0.01, 0.23]}, "conductivity_mass_in_electron_masses": {"300 K": [0.64, 0.68, 0.76, 1.0], "600 K": [0.78, 0.79, 0.83, 1.1], "900 K": [0.95, 0.95, 0.99, 1.3]}, "seebeck_mass_in_electron_masses": {"300 K": [0.75, 0.83, 1.1, 1.4], "600 K": [1.1, 1.1, 1.2, 1.5], "900 K": [1.2, 1.3, 1.3, 1.5]}, "highest_power_factor_over_relaxation_time_1e10_W_per_m_K2_s": {"300 K": 6.4, "600 K": 19, "900 K": 32}, "doping_at_that_power_factor_per_cm3": {"300 K": 1e+20, "600 K": 4e+20, "900 K": 6e+20}, "seebeck_coefficient_at_that_power_factor_microvolt_per_K": {"300 K": 111, "600 K": 122, "900 K": 148}, "gap_of_these_bands_eV": 0.54}, "ground_state": {"method": "r²SCAN+rVV10", "program": "dft", "energy_above_hull_meV_per_atom": 24, "magnetic_order": "none"}, "notes_on_the_results": {"notes": ["The undoped crystal's own electrons and holes change the coefficient by 10 μV/K or more up to 10¹⁸ per cm³ at 600 K and up to 10¹⁹ at 900 K, and the second set's often at heavier doping and lower temperature too. Those values, of which some even have their sign reversed, hang on the gap, and on giving electrons and holes the same relaxation time. r²SCAN usually makes a gap too narrow. HSE06 gives these bands a gap of 0.99 eV.", "The bands have a gap of 0.54 eV, against a gap of 0.68 eV without spin–orbit coupling.", "Within 0.3 eV of their top, the valence bands have maxima at Γ (one valley) and at Γ (one valley, 0.08 eV lower)."]}, "run_times": {"this_property": ["r²SCAN single point, 2 runs (8 atoms): 18 s (45 k-points) and 33 s (180 k-points) on 4 vCPUs (Intel Xeon).", "r²SCAN single point with band energies (8 atoms, 96 k-points, bands at 171 k-points): 15 s on 16 vCPUs (AMD EPYC).", "r²SCAN single point with band energies (8 atoms, 96 k-points, bands at 5 k-points): 40 s on 4 vCPUs (Intel Xeon).", "r²SCAN+SOC single point with band energies, 4 runs (8 atoms, 75 k-points): from 19 s (bands at 12 k-points) to 51 s (bands at 85 k-points) on 16 vCPUs (AMD EPYC), summing to 2.6 min.", "BoltzTraP2, band interpolation and Boltzmann transport (8 atoms, 10 bands, 192 irreducible k-points): 18 s on 4 vCPUs (AMD EPYC).", "BoltzTraP2, band interpolation and search for valleys (8 atoms, 10 bands, 192 irreducible k-points): 14 s on 4 vCPUs (AMD EPYC).", "Together these used 54 vCPU-minutes."]}}